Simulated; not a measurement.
{"formula": "Fr2RbAt3", "space_group": "P-3m1", "property": "refractive index and optical absorption", "method": {"name": "r²SCAN with spin–orbit coupling, by independent particles, with the shift that would give HSE06's gap without the coupling, and without excitons, local fields or phonons", "program": "dft", "known_error": "In our tests it missed 15 measured gaps of compounds of Tl, Pb or Bi by 0.4 eV on average, mostly too low, and eight refractive indices were 4% too high."}, "notes": ["Each transition is smeared by 0.1 eV, which limits how well an onset is placed.", "The onsets rest on HSE06's gap, which is too narrow in such halides, and leave out excitons, which lower a real edge and so take back part of that error. In our tests on five, that gap lay from 1.5 eV under the measured edge of absorption to 0.3 above it.", "The remaining notes are on the crystal's structure and ground state.", "Nearly all the compounds of At and Fr from which the hull is built are copies of like elements' compounds, so a missing competing phase is likelier than usual.", "Spin–orbit coupling, left out unless a result names it, is strong in At. In our r²SCAN tests it raised four astatides' formation energies by 0.2 eV per At atom, lowered KAtF₄'s by as much, and narrowed the astatides' gaps by up to 0.9 eV.", "The gap in r²SCAN+rVV10 is typically 20 to 30% too narrow, by our tests.", "With spin–orbit coupling a gap in r²SCAN+rVV10 is usually too narrow, so it needn't be nearer the real one than the gap without."], "values": {"refractive_index_at_long_wavelengths": 1.83, "electronic_permittivity": 3.34, "refractive_index_at_589_nm": 1.9, "refractive_index_at_589_nm_by_polarisation": {"across c": 1.9, "along c": 1.91}, "birefringence_at_long_wavelengths": 0.006, "birefringence_at_589_nm": 0.008, "abbe_number": 13, "onset_of_direct_absorption_at_1_per_μm_eV": 3.0, "onset_above_band_gap_eV": 0.03, "onset_of_direct_absorption_at_10_per_μm_eV": 4.13, "direct_absorption_at_589_nm_per_μm": 0, "efficiency_of_an_ideal_solar_cell_0.5_μm_thick_by_direct_absorption_percent": 4.4}, "structure": {"cell": {"a": 5.5, "c": 13.609}, "sites": [["Fr", "2d", "1/3", "2/3", 0.3245], ["Rb", "1a", 0, 0, 0], ["At", "1b", 0, 0, 0.5], ["At", "2d", "1/3", "2/3", 0.8512]], "relaxed_in": "r²SCAN+rVV10", "starting_structure": "a guess, made by putting other elements into another crystal's structure, with its cell estimated from like compounds, by learned potentials and a fit to DFT's volumes"}, "ground_state": {"method": "r²SCAN+rVV10", "program": "dft", "energy_above_hull_meV_per_atom": 42, "magnetic_order": "none"}, "notes_on_the_results": {"notes": ["Every transition is moved up by 0.34 eV, which without the coupling would make the least direct gap 3.81 eV, as in HSE06. The coupling narrows r²SCAN's least direct gap by 0.83 eV, to 2.64 eV, which the shift makes 2.98 eV. It narrows r²SCAN's band gap by 0.83 eV, and the same change turns the 3.81 eV in HSE06 into 2.98 eV.", "The polarisations' onsets lie close together: their spread, from where one reaches 1 per μm to where all do, is 0.02 eV.", "Up to 10 eV, the mean ε₂, smoothed by 0.1 eV, has peaks of 4.1 at 5.6 eV and 4.0 at 7.4 eV.", "Sunlight (AM1.5G) offers 2.0 mA/cm² above the band gap of 2.98 eV, of which a film 500 nm thick on a mirror, with no reflection at its front, absorbs 1.8. With only the radiative loss of a perfect absorber with that gap, a film's efficiency would be 4.4%.", "Without the coupling, by the same functional and shift, absorption would reach 1 per μm at 3.82 eV, which is 0.01 eV above its band gap of 3.81 eV; the index at 589 nm would be 1.84; the Abbe number would be 19.8; a film's efficiency would be 0.2%."]}, "run_times": {"this_property": ["r²SCAN single point, 2 runs (6 atoms): 9 s (36 k-points) and 28 s (144 k-points) on 4 vCPUs (Intel Xeon).", "r²SCAN single point with band energies, 2 runs (6 atoms, 36 k-points): 16 s (bands at 3 k-points) and 30 s (bands at 33 k-points) on 4 vCPUs (Intel Xeon).", "HSE06 single point with band energies (6 atoms, 36 k-points, bands at 3 k-points): 29 s on 32 vCPUs (Intel Xeon).", "r²SCAN+SOC single point with band energies (6 atoms, 36 k-points, with a search for the band edges over many further k-points): 3.8 min on 16 vCPUs (Intel Xeon).", "r²SCAN+SOC single point with independent-particle optics (6 atoms, 50 k-points, 3,200-point k-mesh for the optics, 114 empty bands): 40 min on 32 vCPUs (Intel Xeon).", "r²SCAN single point with independent-particle optics (6 atoms, 50 k-points, 3,200-point k-mesh for the optics, 57 empty bands): 4.5 min on 16 vCPUs (Intel Xeon).", "r²SCAN single point with independent-particle optics (6 atoms, 50 k-points, 57 empty bands, k·p interpolation between the k-points): 6.8 min on 4 vCPUs (Intel Xeon).", "Together these used 24 vCPU-hours."]}}